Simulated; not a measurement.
{"formula": "Y4RhAl12", "space_group": "Im-3m", "property": "electric field gradients and quadrupole couplings", "method": {"name": "r²SCAN", "program": "dft", "known_error": "In our tests on 74 crystals, 83 quadrupole couplings of various elements lay typically 10% from the measured ones, and within 25% four times in five, though small ones can be far off."}, "notes": ["The gradients are for atoms at rest. Vzz is the tensor's principal value of largest size. A coupling is the size of eQVzz/h, for the isotope's tabulated quadrupole moment Q (Stone, IAEA, INDC(NDS)-0833, 2021). A site's number counts its element's sites in the structure's order."], "caution": "Some of these results are doubtful; see the notes after them.", "structure": {"cell": {"a": 8.605}, "sites": [["Y", "8c", 0.25, 0.25, 0.25], ["Rh", "2a", 0, 0, 0], ["Al", "12d", 0.25, 0, 0.5], ["Al", "12e", 0.2862, 0, 0]], "relaxed_in": "r²SCAN", "starting_structure": "a calculated one from the Alexandria database"}, "values": {"sites": {"Y": {"Vzz_1e21_V_per_m2": 3.39, "asymmetry": 0.0}, "Rh": {"Vzz_1e21_V_per_m2": 0.0}, "Al1": {"Vzz_1e21_V_per_m2": 1.87, "asymmetry": 0.0, "Vzz_axis": "along ⟨100⟩", "isotope": "27Al", "quadrupole_coupling_size_MHz": 6.63, "highest_NQR_line_MHz": 1.99}, "Al2": {"Vzz_1e21_V_per_m2": -0.87, "asymmetry": 0.0, "Vzz_axis": "along ⟨100⟩ (towards a neighbouring Rh)", "isotope": "27Al", "quadrupole_coupling_size_MHz": 3.1, "highest_NQR_line_MHz": 0.929}}}, "ground_state": {"method": "r²SCAN", "program": "dft", "energy_above_hull_meV_per_atom": 21, "magnetic_order": "none"}, "notes_on_the_results": {"notes": ["By Löwdin's projections, Al1's p orbital along the axis of Vzz holds 0.63 electrons, and the two across it 0.77 each on average; Al2's p orbital along the axis of Vzz holds 0.72 electrons, and the two across it 0.71 each on average. These counts move charge from anions to cations, so they compare only between sites with like neighbours, and to about 0.03 electron. In our tests an imbalance of under 0.2 electron followed the gradient poorly.", "At Y, a coarser mesh of k-points may change the gradient by up to a quarter, or by 0.04 × 10²¹ V/m² where it is small."]}, "run_times": {"this_property": ["r²SCAN single point with electric field gradients (17 atoms, 9×9×9 k-mesh): 6 s on 16 vCPUs (AMD EPYC).", "r²SCAN single point with electric field gradients (17 atoms, 7×7×7 k-mesh): 11 s on 4 vCPUs (AMD EPYC).", "r²SCAN single point (17 atoms, 7×7×7 k-mesh): 12 s on 4 vCPUs (AMD EPYC).", "Together these used 3.1 vCPU-minutes."]}}